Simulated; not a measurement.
{"formula": "Ta6PtSn", "space_group": "Pm-3", "property": "electric field gradients and quadrupole couplings", "method": {"name": "r²SCAN", "program": "dft", "known_error": "In our tests on 74 crystals, none a known magnet or with a U, 83 quadrupole couplings lay typically 10% from the measured ones, but small ones can be far off, and in four salts with nearly degenerate d orbitals Fe's Mössbauer splittings were mostly 1.6 to 3 times too large."}, "notes": ["The gradients are for atoms at rest. Vzz is the tensor's principal value of largest size. A coupling is the size of eQVzz/h, for the isotope's tabulated quadrupole moment Q (Stone, IAEA, INDC(NDS)-0833, 2021).", "Spin–orbit coupling is left out, which can move the gradients at and beside Ta, Pt and Sn. In our tests it moved some heavy elements' by next to nothing, and Bi's in Bi₂Se₃ by over half.", "The gradients are those of the magnetic state, whose order, uneven filling of the orbitals or slight distortion can give a site a gradient or an asymmetry that the structure's symmetry forbids. Where it makes a site's atoms differ, the largest is given. An NQR line leaves out the hyperfine field of that order, which would split it.", "The remaining notes are on the crystal's structure and ground state.", "r²SCAN puts grey tin, the reference for Sn, about 0.1 eV per atom too far below white tin, the metal (against the real difference in Mehl et al., arXiv:2010.07168). So a metal's formation energy can be about 0.1 eV too high for each Sn atom, as our fit to measured intermetallics also finds, with a wide scatter. That changes its energy above the hull only where elemental Sn is a competing phase."], "caution": "Some of these results are doubtful; see the notes after them.", "values": {"sites": {"Ta": {"Vzz_1e21_V_per_m2": -10.2, "asymmetry": 0.98, "isotope": "181Ta", "quadrupole_coupling_size_MHz": 785, "highest_NQR_line_MHz": 151}, "Pt": {"Vzz_1e21_V_per_m2": 0.0}, "Sn": {"Vzz_1e21_V_per_m2": 0.0}}}, "structure": {"cell": {"a": 5.229}, "sites": [["Ta", "6f", 0.2463, 0, 0.5], ["Pt", "1a", 0, 0, 0], ["Sn", "1b", 0.5, 0.5, 0.5]], "relaxed_in": "r²SCAN", "starting_structure": "a calculated one from the Open Quantum Materials Database"}, "ground_state": {"method": "r²SCAN", "program": "dft", "energy_above_hull_meV_per_atom": 58, "magnetic_order": "ferromagnetic", "kind_of_order_is_decided_in_this_method": false}, "notes_on_the_results": {"notes": ["By Löwdin's projections, Ta's d orbitals hold 4.14 electrons, and dxy + dx²−y² − (dxz + dyz)/2 − dz² is +0.15, with z along the axis of Vzz. These counts move charge from anions to cations, so they compare only between sites with like neighbours, and to about 0.03 electron. A positive imbalance makes Vzz more positive, but uneven p orbitals, which aren't counted, often outweigh it.", "Where the asymmetry is near 1, Vzz's sign and axis say little.", "The remaining notes are on the crystal's structure and ground state.", "The magnetic order is undecided, since the lowest states are too close to rank with confidence. DFT often gives a metal weak moments that the real one lacks, so this one's may not be real.", "The moments vanish in a run with spin–orbit coupling, so the magnetic order that is given may exist only without it."]}, "run_times": {"this_property": ["r²SCAN single point with electric field gradients, 2 runs (8 atoms, spin-polarised): 23 s (1,372 k-points) and 33 s (2,662 k-points) on 16 vCPUs (AMD EPYC).", "r²SCAN single point (8 atoms, 686 k-points, spin-polarised): 50 s on 4 vCPUs (AMD EPYC).", "Together these used 18 vCPU-minutes."]}}